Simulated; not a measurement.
{"formula": "SrCuAs2", "space_group": "I4/mmm", "property": "optical response and colour of a metal", "method": {"name": "r²SCAN", "program": "dft", "known_error": "In our tests on 21 metals, its reflectance near 633 nm missed the measured one by 4 percentage points in the median, but by 19 to 28 in copper, TiN and AuAl₂, and in an earlier test by 38 in VN."}, "notes": ["The spectrum is that of independent particles, without local fields or spin–orbit coupling. The free electrons' damping isn't calculated, but taken as 0.1 eV. The transitions between bands are smeared by 0.1 eV, and their lifetimes, which would smooth peaks and dips, are left out.", "r²SCAN puts the filled d bands of Cu too high, so any transitions from them begin too low, in a true metal by some tenths of an eV.", "The lowest plasmon is taken as the first energy at which ε₁ rises through zero with an ε₂ under 2, or under 5 if that zero is sharp. The strongest peak of energy loss can lie far higher. Over 8 eV ε₁ often grazes zero, so the plasmon can be many eV wide, and another zero could have counted. Its energy hasn't been tested against measurement."], "structure": {"cell": {"a": 3.925, "c": 22.487}, "sites": [["Sr", "4e", 0, 0, 0.1174], ["Cu", "4d", 0, 0.5, 0.25], ["As", "4c", 0, 0.5, 0], ["As", "4e", 0, 0, 0.3151]], "relaxed_in": "r²SCAN", "starting_structure": "a calculated one from the Alexandria database"}, "values": {"unscreened_plasma_energy_of_free_electrons_eV": 4.64, "least_unscreened_plasma_energy_over_polarisations_eV": 0.99, "polarisation_of_plasmon_and_onset": "across c", "lowest_plasmon_eV": 14.65, "interband_onset_eV": null, "reflectance_percent": {"450 nm": 34, "550 nm": 54, "633 nm": 67, "650 nm": 68}, "permittivity_at_633_nm": {"ε1": -3.3, "ε2": 2.1}, "dip_in_reflectance": {"wavelength_nm": 490, "reflectance_percent": 30}, "interband_ε2": {"0.5 eV": 35, "0.75 eV": 20, "1 eV": 17, "1.25 eV": 7.0, "1.5 eV": 3.6, "2 eV": 1.8, "3 eV": 6.1, "5 eV": 8.0}, "plasmonic_quality_−ε1/ε2_at_633_nm": 1.5, "colour_CIELAB": {"L*": 78, "a*": 11, "b*": 23, "C*": 25}, "sunlight_absorbed_by_an_opaque_piece_percent": 41, "daylight_through_a_10_nm_film_percent": 58, "width_of_hyperbolic_range_eV": 1.37, "absorption_of_a_small_sphere_in_water_um2_per_um3": {"400 to 700 nm": 30, "700 to 1350 nm": 2.3}, "mean_interband_ε2_from_800_to_2500_nm": 15}, "ground_state": {"method": "r²SCAN", "program": "dft", "energy_above_hull_meV_per_atom": 67, "magnetic_order": "none"}, "notes_on_the_results": {"notes": ["A reflectance is a flat surface's at normal incidence, and the colour is that of its mirror reflection in daylight. They and ε are means over polarisations. The film is free-standing, and the sunlight is AM1.5G. The sphere is far smaller than the wavelength, and a value for a range is a mean over photon energy. The dip is the lowest clear local minimum from 390 to 750 nm, and its place is only rough.", "The crystal is so anisotropic that the film is calculated from the whole tensor of ε, and not from its mean. The film's value is the daylight that passes through flat grains which are much wider than the wavelength, averaged over all their orientations, for unpolarised light that falls face on. A single crystal 10 nm thick would pass 48 to 70%, depending on its orientation. A film whose grains are far smaller than its thickness would pass 57%, by Bruggeman's effective medium. We haven't tested either model of the grains against a measured film, and grains of a size between them can give a value outside both.", "The free electrons' plasma energy is 4.64 eV (5.6 across c and 1.0 along c). The plasmon is given for light polarised across c, where the crystal conducts best. That polarisation's ε₁ first rises through zero at 3.01 eV, but with an ε₂ of 5.5 that is too damped to count as a plasmon. The lowest zero that is sharp, or has little loss, is the plasmon at 14.65 eV.", "Up to 8 eV, the mean ε₂ of the transitions between bands has a local peak of 9.5 at 4.3 eV. For light polarised across c, the ε₂ of the transitions between bands is already over 1 at 0.3 eV, the lowest energy that is looked at, so no onset is given. A clear window, in which it stays under 1 just above the plasmon, is looked for only where the plasmon lies under 5 eV.", "At 633 nm, by axis, ε is −9.6 + 2.3i across c and 9.3 + 1.8i along c. Depending on the polarisation, it reflects 87% across c and 26% along c, a contrast of 61 points.", "Between 0.5 and 5 eV, a small sphere of it in water absorbs with its most prominent peak at 2.26 eV, where its cross-section for each volume is 72 μm² per μm³ and ε is −3.7 + 2.3i for the polarisation that absorbs most. The sphere's plasmon needs ε₁ near −3.5 and a small ε₂.", "From 0.95 eV to 2.32 eV the crystal is hyperbolic: ε₁ is negative for one polarisation and positive for another, and in both larger in size than ε₂. The loss matters least at 1.72 eV, where ε is −15 + 3.3i across c and 8.3 + 1.7i along c. Its lower end is set by the positive ε₁, and just beyond it ε is 4.4 + 4.5i along c. Its upper end is set by the negative ε₁, and just beyond it ε is −2.5 + 2.6i across c.", "The remaining notes are on the crystal's structure and ground state.", "The crystal's relaxation began in space group Fmmm with 8 atoms in the primitive cell, and ended within 0.03 Å of the higher symmetry of space group I4/mmm.", "Another structure of this formula, one from Alexandria in space group Cmcm, lies 41 meV per atom below the crystal."]}, "run_times": {"this_property": ["r²SCAN single point with independent-particle optics (8 atoms, 400 k-points, 100-point k-mesh for the optics, 120 bands, k·p interpolation between the k-points): 2.0 min on 4 vCPUs (Intel Xeon)."]}}